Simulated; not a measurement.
{"step": "H2O* + I* → HI* + OH*", "face": "hexagonal MoSi₂(10-11)", "about": "Part of a network of reactions for the thermal atomic layer deposition of MoSi2 on itself. The slab was cut from the crystal at rev-vdW-DF2's lattice (a = 4.612, c = 6.600 Å), and is 6.8 Å thick, with its lowest 45% of atoms held and Si outermost. In rev-vdW-DF2 it had the lowest surface energy, by only 0.7%, of 24 endings of 6 low-index faces that aren't polar, each in its smallest cell, at chemical potentials midway between those of the film's equilibria with its two neighbouring solids. In rev-vdW-DF2's tests of this slab with Cl, CO and an adatom, a finer k-mesh than the energies' moved an energy of adsorption by up to 0.02 eV (1.5%), a wider cell (where the site was the same) by 0.02 eV (1.3%), and more held layers by 0.03 eV (2.0%), where the percentages are of those energies' mean size. The solid MoSi2 of a cycle's reactions is the usual form, against which this one's static energy is +0.028 eV an atom in rev-vdW-DF2. The film is taken to be this form of the crystal, though it may grow in another, or be amorphous.", "method": "Plane-wave PAW DFT in our DFT code. rev-vdW-DF2 made the structures and vibrations, from starts that learned potentials proposed, and r²SCAN+rVV10, optB88-vdW and RPBE are single points on those structures. optB88-vdW is close kin to rev-vdW-DF2, so their agreement shows little, and RPBE has no dispersion, so it binds large fragments too weakly. A star marks what is adsorbed. Each fragment is alone in its cell on a clean face, where a film that grows is crowded and rough. Energies are electronic, with no zero-point energy unless they say so. The slab is Mo18Si42, with its lowest 27 atoms held, in a cell of 1.07 nm² by 22.5 Å, with a dipole correction. Its k-mesh is 2×2 shifted for structures and 3×3 for energies, which are extrapolated from a Gaussian smearing of 0.2 eV. Each energy had a search for lower electronic states. rev-vdW-DF2's also tested for a magnet, and the other methods have spin only where it found one. Wavenumbers are with the slab held still, so by the reduced mass the stretch of a bond to one of its atoms is too low, by up to about half where that atom is much the lighter. Reactants and products are each at their lowest found, and apart, from runs that aren't among those timed here. Atoms count as bonded within 1.22 times the sum of their covalent radii plus 0.1 Å, and hollows of different stacking aren't told apart.", "search": "The learned potential PET-MAD began 18 scans and 40 guesses with the bonds half made, and refined the lowest, which it also tried at 24 other places. Another learned potential climbed from 32 copies of the lowest tops. DFT tried 4 of the lowest paths, and a lower one may exist. Moves between sites and conformers are taken to be faster than the step. One calculator jumped between all these structures, which is the likely cause of any warning on its trajectory's energy.", "known_errors": ["Against 15 barriers of small molecules on Ru, Rh, Ir and NiAl, derived from measurements (three are those of functionals that match molecular beams, one of them RPBE), the mean absolute error was 0.41 eV (46% of the mean size) in rev-vdW-DF2, 0.50 (55%) in r²SCAN+rVV10, 0.35 (39%) in optB88-vdW and 0.16 (18%) in RPBE. On average rev-vdW-DF2 put the 7 from the gas 0.56 eV (77%) too low, the 5 splittings on the surface 0.29 eV (31%) too low and the 3 recombinations 0.28 eV (22%) too high. In rev-vdW-DF2, 29 differences between them of over 0.2 eV (0.87 on average) were 58% off, and 86% had the right sign. So rev-vdW-DF2 missed our pass mark (0.2 eV and 25%, with differences under 50% off and 85% right in sign). RPBE met it. Trends between faces are barely tested. No measured case had a halogen, a precursor or a large ligand, or was on Mo or a silicide.", "A random 162 steps were searched again on PET-MAD alone, about three times as hard and from another seed. In rev-vdW-DF2 its top was over 0.1 eV lower (about 14% of a typical barrier) in 24, and that much higher in 11. Only 10 of the lower ones were converged saddles that lead to the products, and those were at most 0.5 eV lower.", "As a test of the program alone, VASP made r²SCAN+rVV10 single points on the same structures for 1099 steps of smaller fragments without spin. Its barriers differed from our DFT code's by a mean 0.004 eV (0.6% of their mean size), and by at most 0.03."], "outcome": "The top is a saddle that was converged on DFT's forces, with a negative curvature along its mode. DFT relaxations from its two sides gave the structures before and after it. Those could stop at 0.05 eV/Å, so either may be a shelf and no true minimum.", "top_above_the_reactants_eV": {"rev-vdW-DF2": 0.75, "r²SCAN+rVV10": 0.86, "optB88-vdW": 0.68, "RPBE": 0.77, "range": "0.18 eV, 24% of their mean size (0.18 eV without RPBE)"}, "reaction_energy_eV": {"rev-vdW-DF2": 0.5, "r²SCAN+rVV10": 0.57, "optB88-vdW": 0.38, "RPBE": 0.41, "range": "0.19 eV, 41% of their mean size (0.19 eV without RPBE)", "signs": "agree"}, "rates": {"about": "By transition-state theory, at kT/h over the highest in free energy of the top and the two sides, with no tunnelling, diffusion or count of equivalent paths. Where two fragments meet, a constant is per site, and is to be multiplied by both coverages. The adsorbate's atoms vibrate harmonically on a rigid slab, with imaginary modes and those under 50 cm⁻¹ raised to that, which understates the entropy of what is loosely bound.", "°C": [200, 300, 400], "forward": {"rev-vdW-DF2_zero_point_change_to_the_top_eV": -0.16, "rev-vdW-DF2_prefactor_over_the_top_at_300_°C_per_s": "2.1e+12", "log10_rate_constant_per_s": {"rev-vdW-DF2": [6.0, 7.1, 7.9], "r²SCAN+rVV10": [4.8, 6.1, 7.0], "optB88-vdW": [6.7, 7.7, 8.4], "RPBE": [5.8, 6.9, 7.7], "range": [1.9, 1.6, 1.4], "range_without_RPBE": [1.9, 1.6, 1.4]}}, "backward": {"rev-vdW-DF2_zero_point_change_to_the_top_eV": -0.01, "rev-vdW-DF2_prefactor_over_the_top_at_300_°C_per_s": "1.8e+12", "log10_rate_constant_per_s": {"rev-vdW-DF2": [9.7, 10.1, 10.4], "r²SCAN+rVV10": [9.3, 9.8, 10.2], "optB88-vdW": [9.2, 9.7, 10.1], "RPBE": [8.6, 9.2, 9.7], "range": [1.1, 0.9, 0.7], "range_without_RPBE": [0.5, 0.4, 0.3]}}}, "in_rev-vdW-DF2": {"apart": {"H2O*": "O to 1 Si", "I*": "I to 1 Mo and 1 Si", "HI*": "no bond to the slab", "OH*": "O to 1 Mo and 1 Si"}, "along_the_path": {"before": {"eV_against_the_top_on_the_structures_mesh": -0.41, "parting_O1–H2_Å": 1.0, "forming_H2–I4_Å": 2.56, "bonded": "O to 1 Mo; I to 1 Si"}, "top": {"eV_against_the_top_on_the_structures_mesh": 0.0, "parting_O1–H2_Å": 1.32, "forming_H2–I4_Å": 1.85, "bonded": "O to 1 Mo and 1 Si; I to 1 Si"}, "after": {"eV_against_the_top_on_the_structures_mesh": -0.19, "parting_O1–H2_Å": 2.17, "forming_H2–I4_Å": 1.64, "bonded": "O to 1 Mo and 1 Si"}}, "at_the_top": {"bonds_to_the_slab_Å": {"O1–Si(s)": [1.93], "O1–Mo(s)": [2.4], "I4–Si(s)": [3.07]}, "own_bonds_Å": {"O1–H3": 0.99, "H2–I4": 1.85}, "bader_charge_e": -0.64, "bader_charges_e": {"O1": -1.26, "H2": 0.32, "H3": 0.57, "I4": -0.27}, "work_function_eV": {"clean": 5.07, "with_it": 4.89}, "d_band_centre_of_the_bonded_atoms_when_clean_eV": -0.1, "largest_move_of_a_slab_atom_Å": 0.63, "wavenumbers_cm-1": "650i 26 56 90 223 238 503 602 770 857 1201 3462", "structure_Å": "O1 0.00 0.00 0.80; H2 1.06 -0.31 1.54; H3 -0.23 0.87 1.21; I4 2.67 -0.21 2.44; Mo(s) 0.98 0.83 -1.23; Si(s) -1.67 -0.70 0.15; Si(s) 3.35 0.12 -0.54"}}, "notes_on_the_results": {"doubts": ["I* moves an atom of the slab by 0.85 Å, so it doesn't simply lie on the face as that was cut."]}, "run_times": ["a search for a fragment's poses with the learned potential PET-MAD (63 atoms): 191 s on 16 vCPUs (AMD EPYC).", "a search for a step's saddles with the learned potential PET-MAD (64 atoms): 1,197 s on 16 vCPUs (AMD EPYC).", "rev-vdW-DF2 search for a saddle and its ends in our DFT code, with the learned potential PET-MAD choosing the steps, 2 runs (64 atoms): 279 to 851 s each on 16 vCPUs (Intel Xeon).", "rev-vdW-DF2 relaxation of a slab in our DFT code (60 atoms): 35 s on 16 vCPUs (Intel Xeon).", "rev-vdW-DF2 single point on a slab in our DFT code, with a search for lower electronic states, 3 runs (60 to 64 atoms): 17 to 202 s each on 16 vCPUs (AMD EPYC).", "r²SCAN+rVV10 single point on a slab in our DFT code, with a search for lower electronic states, 2 runs (60 to 64 atoms): 61 to 182 s each on 16 vCPUs (AMD EPYC, Intel Xeon).", "optB88-vdW single point on a slab in our DFT code, with a search for lower electronic states, 2 runs (60 to 64 atoms): 30 to 101 s each on 16 vCPUs (AMD EPYC, Intel Xeon).", "RPBE single point on a slab in our DFT code, with a search for lower electronic states, 2 runs (60 to 64 atoms): 22 to 34 s each on 16 vCPUs (AMD EPYC, Intel Xeon).", "searches for saddles and their ends with a learned potential, and not DFT (64 atoms): 24 s on one shared H100.", "rev-vdW-DF2 force constants of an adsorbate by finite differences in our DFT code (64 atoms): 550 s on 16 vCPUs (Intel Xeon)."]}